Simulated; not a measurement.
{"material": "amorphous SiO₂/largely crystalline HfO₂ with an oxide layer of 75% Lu and 25% Sc", "family": "dipole layers between amorphous silica and largely crystalline hafnia", "design": {"dopant": "Sc", "codopant": "Lu", "share": 75}, "added_cations_1e14_per_cm2": {"Lu": 5.44, "Sc": 1.81}, "method": "Learned potentials made this structure. NEP89 quenched the two films, and PET-MAD relaxed them, and then, with every mass set to 25 u, melted the middle of the stack at 5000 K, held it at 3200 K for 4.5 ps, cooled it to 1400 K in 9 ps and then to 100 K, and relaxed it. r²SCAN at 500 eV (PAW, Γ point, dipole correction) then relaxed it for up to 12 steps, towards 0.12 eV/Å. Atoms tagged 0 stayed where the potentials put them, and those tagged 2 moved as one body. The undoped stacks' and crystalline oxides' values were calculated beforehand in the DFT code, with the same PAW files. A threshold shift is the vacuum step of a blank, which is the same stack with a layer of HfO₂, less this stack's.", "check_against_measurements": "This method missed its check: for six elements, differences between mean shifts were 0.32 V off, where 0.25 was allowed and predicting no change gives 0.44. That supports a large change's direction, and not its size. The other quantities are unchecked. No measured shift was compared for Lu. Measured with Sc alone, in other stacks: −0.05 V for a whole film of its oxide, with fixed charge taken out (Adachi et al., ECS Transactions 11(4), 157, 2007).", "limits": "There is no silicon channel, gate metal or fixed charge, and the layer was put at the interface by hand. The potentials have no explicit long-range electrostatics. PET-MAD's energies favour large dipoles more than r²SCAN's do, so it probably exaggerates differences between layers. The slab's free faces can set its gap. The melt's height is fixed by an assumed volume for each oxide, which the added thickness mostly repeats.", "note": "This is one small glass. Its step scatters from glass to glass by 0.6 to 1.2 V, depending on the layer, so only the mean of many is a prediction. A state's shares are as the DFT code divides it among the atoms, and another division would give other shares.", "zero_of_the_shifts": "The blank only adds HfO₂ to HfO₂, which should shift nothing, yet its vacuum step lies 0.26 ± 0.05 V from that of the stack with no layer, for an unknown cause. So the zero of these shifts is unsure by about that much, and those from the blank were mostly more negative than the measured ones. This layer's mean shift is negative from the blank and positive from the stack with no layer, so the calculation doesn't show which way it moves a threshold.", "threshold_shift_of_all_cells_V": {"mean": -0.256, "standard_error": 0.078, "cells": 124, "mean_from_the_stack_with_no_layer": 0.012}, "r2SCAN": {"vacuum_step_hafnia_less_silica_eV": -1.74, "slab_gap_eV": 3.881, "highest_filled_state_shares": {"O": 0.93, "Si": 0.03, "Hf": 0.01, "Sc": 0.0, "Lu": 0.03}, "lowest_empty_state_shares": {"O": 0.39, "Si": 0.0, "Hf": 0.61, "Sc": 0.0, "Lu": 0.0}, "threshold_shift_V": 0.191, "largest_force_left_eV_per_angstrom": 0.429, "dopants": {"Lu": {"effective_coordination_number": 5.15, "oxygen_bond_angstrom": 2.224, "share_of_its_oxygens_on_Si": 0.57, "share_of_its_oxygens_on_Hf": 0.48}, "Sc": {"effective_coordination_number": 6.05, "oxygen_bond_angstrom": 2.165, "share_of_its_oxygens_on_Si": 0.25, "share_of_its_oxygens_on_Hf": 0.83}}, "Si_O_Si_bridges": 41, "oxygens_on_one_Si": 14, "O_O_bonds": 0}, "structure_from_the_learned_potentials": {"cell_angstrom": [10.5, 10.5, 29.0], "elements": "O O Si O O O O O O O Si O O O Si Si O O Si Si O O Si Si O O Si O Si Si O Si Si Si Si Si O Si Si O Si O Si O O O O O Si O O O O O O Si O O O O O O O Si O O Si O O O O O Hf O O Hf O O O O O Hf Hf Hf O Hf O O O O Hf O O O Hf O O Hf Hf O O O O O O O Hf O O O Hf Hf Hf O O O O O O O O Hf O O O Hf Hf Hf O Hf O Hf O O Hf O O O O Hf Hf Hf O O O Sc O O Sc Lu O O Lu O Lu Lu O O O O Lu O Lu O", "tags": "01011101001011010000100101111100011100000000010100001111011111011111100021121221221111222221221111221121121221112112212122112112122221121122122111111111111111111111", "positions_angstrom": [[8.918, 8.432, 8.384], [3.002, 0.821, 12.255], [9.775, 1.052, 7.151], [7.576, 9.948, 10.135], [9.61, 8.53, 10.91], [5.349, 0.294, 11.108], [4.837, 8.443, 7.982], [8.163, 7.115, 16.344], [6.283, 1.078, 8.598], [0.777, 1.049, 6.563], [6.458, 0.192, 16.247], [5.702, 6.305, 5.554], [9.685, 10.08, 13.178], [5.048, 6.552, 10.009], [7.134, 6.383, 6.426], [3.814, 10.307, 11.33], [3.78, 4.45, 5.299], [2.109, 9.531, 5.438], [1.842, 8.138, 6.28], [5.511, 2.351, 7.952], [1.155, 8.587, 12.479], [2.535, 3.349, 7.253], [4.111, 5.93, 5.95], [7.203, 3.435, 11.888], [6.579, 3.515, 7.73], [0.567, 0.214, 10.991], [0.442, 1.422, 9.948], [8.525, 4.312, 11.547], [10.418, 9.526, 11.876], [8.317, 8.494, 9.943], [4.159, 5.885, 7.574], [8.142, 3.76, 7.452], [2.794, 3.078, 8.822], [9.56, 4.115, 10.34], [1.836, 5.232, 10.795], [8.76, 6.13, 15.145], [8.94, 2.442, 6.851], [2.239, 0.499, 6.136], [9.228, 8.556, 6.794], [8.087, 7.658, 6.024], [5.133, 6.892, 8.417], [8.111, 5.044, 6.427], [3.501, 2.99, 5.988], [4.367, 2.756, 9.021], [4.866, 2.257, 6.478], [10.276, 2.695, 10.653], [2.849, 6.98, 5.631], [6.065, 4.675, 11.655], [3.508, 9.333, 8.312], [3.264, 0.193, 7.418], [6.653, 6.576, 7.968], [2.259, 8.384, 7.849], [7.39, 7.275, 10.633], [2.305, 6.811, 10.883], [2.437, 4.524, 12.107], [6.114, 6.392, 11.273], [0.204, 7.961, 6.336], [2.46, 4.484, 9.516], [7.111, 2.167, 10.809], [2.694, 6.906, 13.554], [3.759, 8.832, 12.062], [10.454, 5.281, 18.028], [8.663, 4.085, 8.963], [6.588, 0.746, 10.179], [3.344, 9.854, 9.818], [7.854, 6.616, 13.924], [2.568, 7.763, 12.16], [1.883, 1.874, 9.384], [2.004, 7.386, 16.461], [9.102, 10.183, 6.542], [2.8, 1.732, 5.206], [9.939, 0.973, 8.77], [10.399, 8.077, 23.368], [3.499, 3.182, 14.473], [6.927, 2.575, 18.325], [6.898, 2.829, 23.37], [1.694, 0.076, 20.126], [1.651, 4.122, 23.742], [3.398, 1.354, 21.98], [5.142, 10.117, 20.081], [10.397, 9.328, 21.784], [3.398, 2.828, 23.368], [1.682, 1.388, 18.332], [8.731, 1.43, 18.368], [2.041, 2.114, 16.4], [10.395, 9.188, 19.601], [8.649, 1.683, 23.794], [3.398, 6.605, 21.982], [6.9, 6.604, 21.982], [8.647, 9.372, 23.742], [8.649, 5.492, 22.269], [8.802, 2.796, 19.92], [10.399, 6.606, 21.978], [1.647, 1.681, 23.792], [3.477, 8.818, 16.456], [8.613, 2.02, 16.271], [10.438, 0.165, 18.196], [10.449, 3.991, 19.638], [3.399, 8.078, 23.369], [5.148, 1.682, 23.794], [10.44, 2.657, 17.994], [4.867, 7.156, 15.873], [10.398, 1.355, 21.982], [5.178, 4.861, 20.01], [7.201, 10.446, 17.734], [5.149, 6.932, 23.794], [8.539, 6.736, 18.354], [6.898, 9.327, 21.786], [10.398, 4.079, 21.788], [8.562, 0.107, 20.038], [6.945, 9.303, 19.559], [4.061, 2.81, 16.388], [6.9, 8.077, 23.369], [1.63, 5.324, 20.119], [1.628, 8.032, 19.797], [5.144, 4.122, 23.743], [8.645, 4.124, 23.744], [2.313, 9.746, 15.06], [6.899, 1.355, 21.982], [6.575, 7.61, 18.557], [8.651, 6.931, 23.794], [5.148, 0.241, 22.269], [8.636, 8.121, 19.874], [3.685, 2.479, 18.408], [3.398, 4.078, 21.784], [3.291, 4.045, 19.623], [7.088, 4.024, 19.674], [1.647, 0.242, 22.267], [10.311, 7.808, 18.086], [5.148, 5.492, 22.27], [5.148, 9.372, 23.742], [8.647, 0.243, 22.269], [6.898, 4.077, 21.786], [7.158, 5.13, 17.975], [3.291, 9.278, 19.659], [1.646, 9.372, 23.74], [1.617, 2.792, 19.835], [8.676, 5.353, 20.085], [3.399, 9.326, 21.785], [10.399, 2.828, 23.37], [1.563, 6.63, 18.298], [1.648, 5.492, 22.27], [1.647, 6.932, 23.794], [5.22, 4.395, 16.384], [5.241, 9.66, 16.059], [5.135, 6.225, 17.62], [8.566, 4.555, 15.603], [0.156, 2.157, 14.318], [7.071, 3.52, 16.507], [6.422, 7.938, 14.623], [7.316, 2.743, 13.333], [5.763, 1.7, 16.098], [10.396, 3.422, 15.982], [7.39, 10.212, 15.003], [2.122, 1.343, 14.125], [1.06, 7.89, 14.652], [5.487, 6.856, 12.705], [3.808, 7.806, 18.365], [3.165, 5.233, 18.009], [10.357, 6.208, 14.939], [8.688, 1.256, 14.121], [2.946, 10.239, 17.882], [3.939, 5.036, 13.371], [0.218, 5.24, 10.504]]}, "structure_after_r2SCAN": {"cell_angstrom": [10.5, 10.5, 29.0], "elements": "O O Si O O O O O O O Si O O O Si Si O O Si Si O O Si Si O O Si O Si Si O Si Si Si Si Si O Si Si O Si O Si O O O O O Si O O O O O O Si O O O O O O O Si O O Si O O O O O Hf O O Hf O O O O O Hf Hf Hf O Hf O O O O Hf O O O Hf O O Hf Hf O O O O O O O Hf O O O Hf Hf Hf O O O O O O O O Hf O O O Hf Hf Hf O Hf O Hf O O Hf O O O O Hf Hf Hf O O O Sc O O Sc Lu O O Lu O Lu Lu O O O O Lu O Lu O", "tags": "01011101001011010000100101111100011100000000010100001111011111011111100021121221221111222221221111221121121221112112212122112112122221121122122111111111111111111111", "positions_angstrom": [[8.918, 8.432, 8.384], [3.012, 0.881, 11.994], [9.775, 1.052, 7.151], [7.612, 9.933, 10.123], [9.61, 8.52, 10.84], [5.428, 0.35, 11.083], [4.837, 8.443, 7.982], [7.955, 7.203, 15.613], [6.283, 1.078, 8.598], [0.777, 1.049, 6.563], [6.259, 0.166, 15.584], [5.702, 6.305, 5.554], [9.843, 9.833, 13.188], [4.999, 6.553, 9.971], [7.134, 6.383, 6.426], [3.911, 10.329, 11.255], [3.78, 4.45, 5.299], [2.109, 9.531, 5.438], [1.842, 8.138, 6.28], [5.511, 2.351, 7.952], [1.309, 8.736, 12.098], [2.535, 3.349, 7.253], [4.111, 5.93, 5.95], [7.273, 3.467, 11.768], [6.579, 3.515, 7.73], [0.374, 0.427, 11.062], [0.469, 1.507, 9.879], [8.692, 4.232, 11.606], [10.458, 9.53, 11.725], [8.301, 8.467, 9.901], [4.159, 5.885, 7.574], [8.142, 3.76, 7.452], [2.794, 3.078, 8.822], [9.627, 4.226, 10.297], [1.844, 5.337, 10.774], [8.65, 6.206, 14.45], [8.94, 2.442, 6.851], [2.239, 0.499, 6.136], [9.228, 8.556, 6.794], [8.087, 7.658, 6.024], [5.133, 6.892, 8.417], [8.111, 5.044, 6.427], [3.501, 2.99, 5.988], [4.367, 2.756, 9.021], [4.866, 2.257, 6.478], [10.467, 2.874, 10.486], [2.849, 6.98, 5.631], [6.262, 4.627, 11.218], [3.508, 9.333, 8.312], [3.264, 0.193, 7.418], [6.653, 6.576, 7.968], [2.259, 8.384, 7.849], [7.355, 7.268, 10.526], [2.425, 6.888, 10.717], [2.36, 4.761, 12.16], [6.13, 6.28, 11.12], [0.204, 7.961, 6.336], [2.418, 4.441, 9.557], [7.363, 2.053, 10.859], [2.597, 7.139, 13.44], [3.946, 8.874, 12.027], [10.301, 5.258, 17.276], [8.663, 4.085, 8.963], [6.668, 0.742, 10.147], [3.365, 9.822, 9.81], [7.795, 6.706, 13.209], [2.687, 7.846, 11.988], [1.94, 1.792, 9.31], [1.767, 7.484, 15.909], [9.102, 10.183, 6.542], [2.8, 1.732, 5.206], [9.939, 0.973, 8.77], [10.196, 8.132, 22.629], [3.248, 3.158, 14.059], [6.737, 2.66, 17.51], [6.695, 2.884, 22.632], [1.487, 0.084, 19.419], [1.448, 4.177, 23.003], [3.195, 1.409, 21.242], [4.942, 10.152, 19.362], [10.194, 9.383, 21.046], [3.196, 2.882, 22.63], [1.456, 1.373, 17.695], [8.51, 1.491, 17.656], [1.866, 2.134, 15.862], [10.182, 9.209, 18.878], [8.446, 1.738, 23.056], [3.195, 6.66, 21.244], [6.697, 6.659, 21.243], [8.444, 9.427, 23.004], [8.446, 5.546, 21.531], [8.561, 2.851, 19.204], [10.196, 6.661, 21.24], [1.444, 1.736, 23.054], [3.304, 8.797, 15.793], [8.44, 2.038, 15.584], [10.231, 0.171, 17.469], [10.228, 4.014, 18.917], [3.196, 8.133, 22.631], [4.945, 1.736, 23.055], [10.224, 2.67, 17.315], [4.644, 7.033, 15.247], [10.195, 1.41, 21.243], [4.962, 4.942, 19.225], [7.031, 10.487, 17.049], [4.946, 6.986, 23.056], [8.283, 6.793, 17.654], [6.695, 9.382, 21.047], [10.195, 4.134, 21.049], [8.364, 0.162, 19.324], [6.747, 9.366, 18.854], [3.904, 2.789, 15.874], [6.697, 8.132, 22.63], [1.426, 5.356, 19.401], [1.4, 8.063, 19.091], [4.941, 4.177, 23.004], [8.442, 4.179, 23.006], [2.139, 9.868, 14.588], [6.696, 1.41, 21.244], [6.368, 7.675, 17.843], [8.448, 6.986, 23.056], [4.945, 0.296, 21.531], [8.418, 8.168, 19.175], [3.542, 2.426, 17.88], [3.195, 4.133, 21.046], [3.071, 4.045, 18.924], [6.874, 4.073, 18.888], [1.444, 0.297, 21.528], [10.078, 7.801, 17.389], [4.945, 5.547, 21.531], [4.945, 9.427, 23.004], [8.444, 0.298, 21.531], [6.695, 4.132, 21.048], [6.926, 5.208, 17.228], [3.106, 9.264, 18.949], [1.444, 9.427, 23.002], [1.385, 2.823, 19.153], [8.471, 5.406, 19.33], [3.196, 9.381, 21.046], [10.196, 2.883, 22.632], [1.348, 6.639, 17.624], [1.445, 5.547, 21.531], [1.444, 6.986, 23.056], [5.032, 4.406, 15.586], [5.151, 9.512, 15.472], [4.944, 6.187, 17.042], [8.43, 4.664, 14.961], [-0.034, 2.268, 13.748], [6.9, 3.498, 15.54], [6.325, 7.951, 14.143], [7.109, 2.898, 13.276], [5.508, 1.616, 15.428], [10.281, 3.612, 15.357], [7.212, 10.214, 14.349], [1.916, 1.434, 13.685], [0.708, 8.178, 14.215], [5.373, 6.626, 12.526], [3.63, 7.741, 17.746], [2.929, 5.132, 17.23], [10.247, 6.301, 14.366], [8.623, 1.219, 13.614], [2.801, 10.235, 17.218], [3.812, 5.304, 13.622], [0.217, 5.417, 10.436]]}, "run_times": ["melt and quench of 2 cells with the learned potential PET-MAD, 64 runs (164 atoms): 2,024 to 5,140 s each on 4 vCPUs (AMD EPYC, Intel Xeon).", "r²SCAN relaxation, 128 runs (164 atoms): 130 to 1,020 s each on 16 vCPUs (AMD EPYC, Intel Xeon).", "HSE06 single point, 4 runs (164 atoms): 425 to 596 s each on 16 vCPUs (AMD EPYC)."]}